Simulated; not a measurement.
{"formula": "Lu", "space_group": "P6_3/mmc", "property": "sound speeds, the Debye temperature, and rough estimates of the thermal conductivity", "method": {"name": "Christoffel's equation for sound, starting from the crystal as relaxed in RPBE", "program": "dft", "run_in": "RPBE", "by_quantity": ["Debye temperature, longitudinal speed of sound, transverse speed of sound: RPBE, from the elastic constants"], "in_general": "The elastic constants, from strained cells in the ground state's own method, give the speeds and the Debye temperature. Cahill's model gives the conductivity of a glass, and Slack's formula a rough one for the crystal, with no scattering calculated and the anharmonicity guessed from Poisson's ratio. In our test on 51 measured crystals, with r²SCAN's elastic constants, Slack's was typically off by a factor of 2.6, either way. The ground state's own program gives the stresses. Our own scripts fit the elastic constants to them, and apply the published formulas."}, "structure": {"cell": {"a": 3.556, "c": 5.558}, "sites": [["Lu", "2c", "1/3", "2/3", 0.25]], "relaxed_in": "RPBE", "starting_structure": "a measured one from the Crystallography Open Database"}, "values": {"longitudinal_sound_speed_of_a_polycrystal_in_km/s": 2.92, "shear_sound_speed_of_a_polycrystal_in_km/s": 1.74, "Debye_mean_of_the_sound_speeds_in_km/s": 1.92, "highest_sound_speed_in_any_direction_in_km/s": 2.99, "lowest_sound_speed_in_any_direction_in_km/s": 1.68, "acoustic_impedance_of_a_polycrystal_in_MRayl": 27.9, "Debye_temperature_from_the_elastic_constants_in_K": 183, "least_lattice_thermal_conductivity_at_300_K_by_Cahill's_model_in_W/(m_K)": 0.36, "lattice_thermal_conductivity_at_300_K_by_Slack's_formula_in_W/(m_K)": null}, "notes_on_the_results": {"notes": ["Sound, from the elastic constants by the DFT code's RPBE: in a polycrystal 2.92 km/s lengthwise and 1.74 in shear, from a bulk modulus of 43.0 GPa, a shear modulus of 28.8 GPa and a density of 9.55 g/cm³. Its acoustic impedance is 27.9 MRayl.", "The three waves' speeds in km/s are 2.98, 1.72 and 1.68 along a; 2.99, 1.68 and 1.68 along c. Over all directions they range from 1.68 to 2.99.", "Debye temperature: 183 K, from a mean speed of 1.92 km/s, which is over the single crystal's directions and weights the slowest waves most.", "Cahill's model gives 0.36 W/(m K) at 300 K for the conductivity that its lattice would have as a glass, which is roughly the least that it could have.", "In RPBE it is a metal, whose electrons carry and scatter heat, so Slack's estimate is left out."]}, "run_times": {"this_calculation": ["RPBE relaxation in a fixed cell for the elastic constants, 2 runs (2 atoms, 7,935 k-points, 1 step): 8 s each on 4 vCPUs (AMD EPYC).", "RPBE relaxation in a fixed cell for the elastic constants, 2 runs (2 atoms, 7,935 k-points, 3 steps): 26 to 31 s each on 16 vCPUs (AMD EPYC).", "Together these used 16 vCPU-minutes."]}}